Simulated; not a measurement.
{"material": "amorphous Ta₀.₉Y₀.₁O₂.₄ on monolayer WS₂", "family": "amorphous insulators on monolayer channels", "design": {"channel": "WS2", "host": "Ta", "guest": "Y", "share": 0.1, "nitrogen": 0}, "what": "one periodic stack of amorphous Ta₀.₉Y₀.₁O₂.₄ and monolayer WS₂, with two interfaces", "formula": "Ta29W12Y3H8O81S24", "method": "A stack is periodic, with one perfect trigonal prismatic sheet of 12 formula units between the two faces of a film of the insulator. The film was melted and quenched alone by the learned potential PET-MAD, with every mass set to 25 u, and four hydrogens on each face, which extra anions balance (two H₂O in an oxide). Restraints kept it within 21 Å, the anions apart, and each hydrogen on an anion near its face. That potential, with D3's dispersion, laid the sheet on the film and set the stack's height. Then r²SCAN+rVV10 relaxed its atoms for up to about eight steps at Γ, and r²SCAN at one other k-point lined up the sheet and the film's middle by the potentials at their atoms. The insulator's edges are medians over 6 cells of the glass alone, which PET-MAD quenched and r²SCAN relaxed. They are from PBE0 with 1/ε∞ of exact exchange, in one snapshot of PET-MAD's zero-point and 300 K vibrations. The sheet is cut from the 2H crystal, as r²SCAN+rVV10 relaxes that. Its edges are the free sheet's in HSE06, each moved as spin–orbit coupling moves r²SCAN's. The code is our DFT code, but for the crystal, the spin–orbit shifts and the glass's ε∞, which are VASP's.", "check_against_measurements": {"summary": "This method failed its check, against 20 barriers for holes by photoemission on MoS₂ and WS₂ of one or more layers. A change of insulator was 1.31 eV off (root mean square), where 0.5 was allowed and predicting no change gives 1.28. The values were 1.0 eV off, and the worst, one each of TiO₂ and ZnO, 2.5 eV. Three changes of channel on silica were 0.95 eV off, against 0.57. Six conduction edges by internal photoemission were from 0.4 eV too low to 1.4 eV too high. These figures are from before hydrogen was tethered to the anions in the melt. The channel's gap, which the barrier for electrons subtracts, is unchecked, as are the density, the permittivity and the bonds.", "properties": {}}, "caveats": ["The barriers rest on the dipoles of the film's faces, which the potential and the assumed amount of hydrogen set, and the standard errors leave that out. The potential feels no long-range field, and nothing keeps a film unpolarised. So a stack's barriers are for the film's middle, between faces whose own can differ by 2 eV. An insulator that is grown on a sheet may meet it quite differently, and its screening of the sheet's gap isn't included.", "A stack has a gap if r²SCAN gives it over 0.3 eV at its one k-point. The others are averaged in, and the mean is unsound if they are the majority.", "By our own rule, a cell is partly crystallised if its cations' strongest Bragg peak is over half a perfect crystal's. Glassy ones have 0.15 to 0.4 of it, and some lie between.", "The hybrid's gaps of these glasses can miss those of real films by about 2 eV either way. Silica's is 9.9 eV against a measured 8.9 (Afanas'ev and Stesmans, 2000).", "The quick quench leaves defects in some films, such as molecules of water, or silicon with under four anions."], "this_stack": {"electron_barrier_ev": 0.741, "hole_barrier_ev": 2.737, "r2scan_gap_at_one_k_point_ev": 2.123}, "mean_of_all_stacks": {"electron_barrier_ev": 0.688, "hole_barrier_ev": 2.789, "percent_with_a_gap": 100.0}, "partly_crystallised": false, "strongest_bragg_peak_of_the_cations": 0.293, "closest_pair_across_without_hydrogen": {"atoms": "S–O", "angstrom": 3.01}, "hydrogens_on_no_anion": 0, "oxygens_with_two_or_more_hydrogens": 2, "quench_ps": 14.1, "structure_from_learned_potential": {"lattice_angstrom": [[10.97, 0.0, 0.0], [-5.485, 9.5, 0.0], [0.0, 0.0, 26.412]], "sites_fractional": [["W", 0.1687, 0.6889, 0.0621], ["S", 0.8355, 0.3551, 0.0033], ["S", 0.8358, 0.3556, 0.1217], ["W", 0.3354, 0.0217, 0.0621], ["S", 0.0018, 0.6886, 0.0031], ["S", 0.0022, 0.6889, 0.1217], ["W", 0.1695, 0.189, 0.0622], ["S", 0.8353, 0.8551, 0.0032], ["S", 0.835, 0.8556, 0.1213], ["W", 0.3358, 0.522, 0.0623], ["S", 0.0026, 0.189, 0.003], ["S", 0.0025, 0.1889, 0.1212], ["W", 0.5023, 0.8558, 0.0621], ["S", 0.1697, 0.5223, 0.0031], ["S", 0.1697, 0.5229, 0.1213], ["W", 0.5021, 0.3548, 0.0623], ["S", 0.1688, 0.022, 0.003], ["S", 0.1692, 0.0224, 0.1214], ["W", 0.6688, 0.6884, 0.0622], ["S", 0.3364, 0.356, 0.0031], ["S", 0.3361, 0.3561, 0.1215], ["W", 0.8362, 0.0224, 0.062], ["S", 0.5021, 0.6888, 0.0035], ["S", 0.5026, 0.6898, 0.121], ["W", 0.6692, 0.1894, 0.0626], ["S", 0.3361, 0.8554, 0.0029], ["S", 0.3356, 0.8553, 0.121], ["W", 0.8357, 0.5219, 0.0624], ["S", 0.5029, 0.1884, 0.0032], ["S", 0.502, 0.1881, 0.1216], ["W", 0.0024, 0.8552, 0.0623], ["S", 0.6691, 0.5216, 0.0033], ["S", 0.6685, 0.5222, 0.1215], ["W", 0.0026, 0.3558, 0.0623], ["S", 0.6694, 0.0239, 0.0037], ["S", 0.6702, 0.0225, 0.121], ["O", 0.4557, 0.4952, 0.7936], ["O", 0.6666, 0.6635, 0.6392], ["O", 0.6983, 0.6816, 0.4747], ["Ta", 0.6506, 0.1634, 0.3268], ["O", 0.3344, 0.1854, 0.7756], ["O", 0.6488, 0.797, 0.5545], ["O", 0.4432, 0.8296, 0.7371], ["Ta", 0.5435, 0.4977, 0.4839], ["O", 0.1987, 0.0081, 0.5206], ["O", 0.0292, 0.1192, 0.7669], ["O", 0.491, 0.7954, 0.643], ["Ta", 0.0725, 0.6246, 0.4325], ["O", 0.5856, 0.3276, 0.8406], ["O", 0.7211, 0.3715, 0.3241], ["O", 0.8998, 0.9316, 0.519], ["O", 0.5805, 0.0812, 0.6697], ["Ta", 0.175, 0.6164, 0.5567], ["Ta", 0.7127, 0.3383, 0.4473], ["O", 0.7696, 0.2993, 0.6077], ["Ta", 0.4312, 0.6544, 0.7617], ["O", 0.2595, 0.2334, 0.3957], ["O", 0.6304, 0.1951, 0.4004], ["O", 0.3063, 0.8824, 0.6111], ["O", 0.1507, 0.6035, 0.6346], ["Ta", 0.8106, 0.1544, 0.6477], ["O", 0.7494, 0.8648, 0.8145], ["O", 0.4649, 0.1154, 0.5636], ["O", 0.5249, 0.9067, 0.2193], ["O", 0.9853, 0.1967, 0.6302], ["O", 0.7274, 0.541, 0.7449], ["O", 0.2428, 0.7505, 0.4879], ["O", 0.5771, 0.3732, 0.6137], ["Ta", 0.088, 0.7455, 0.643], ["Ta", 0.8007, 0.9403, 0.3631], ["O", 0.3167, 0.4685, 0.3258], ["Ta", 0.2526, 0.127, 0.4617], ["O", 0.3642, 0.7273, 0.2989], ["O", 0.1999, 0.6198, 0.384], ["O", 0.4642, 0.0121, 0.326], ["O", 0.4331, 0.2916, 0.4745], ["Ta", 0.6314, 0.2842, 0.5626], ["O", 0.8971, 0.173, 0.5053], ["O", 0.8962, 0.4336, 0.4272], ["Ta", 0.0361, 0.8447, 0.3578], ["O", 0.7935, 0.9474, 0.4339], ["O", 0.8294, 0.7652, 0.3868], ["O", 0.8582, 0.3485, 0.8424], ["Ta", 0.0711, 0.3216, 0.5012], ["O", 0.5633, 0.0523, 0.8591], ["Ta", 0.4066, 0.9042, 0.4611], ["O", 0.9582, 0.6373, 0.3712], ["O", 0.8991, 0.636, 0.6681], ["Ta", 0.846, 0.9958, 0.7594], ["O", 0.8892, 0.3185, 0.6918], ["O", 0.9701, 0.708, 0.4683], ["O", 0.745, 0.0833, 0.7969], ["Ta", 0.7512, 0.5456, 0.3484], ["O", 0.3644, 0.6792, 0.5599], ["O", 0.7311, 0.0493, 0.5843], ["O", 0.1241, 0.4164, 0.5668], ["O", 0.6437, 0.8104, 0.3268], ["Ta", 0.3809, 0.3197, 0.6458], ["O", 0.3424, 0.1182, 0.6601], ["O", 0.6578, 0.8769, 0.9097], ["Y", 0.1332, 0.4036, 0.666], ["O", 0.908, 0.8662, 0.7265], ["O", 0.3794, 0.0531, 0.4472], ["Ta", 0.7455, 0.9763, 0.5239], ["O", 0.4832, 0.5224, 0.5444], ["O", 0.5889, 0.6064, 0.8959], ["O", 0.0743, 0.5104, 0.4933], ["Ta", 0.4236, 0.9062, 0.6738], ["Ta", 0.4973, 0.352, 0.7772], ["O", 0.0624, 0.7021, 0.5705], ["Ta", 0.758, 0.6883, 0.7029], ["O", 0.4448, 0.8519, 0.3999], ["O", 0.2635, 0.5352, 0.7333], ["Ta", 0.8877, 0.8226, 0.4629], ["O", 0.3718, 0.4914, 0.6359], ["O", 0.4135, 0.5149, 0.4352], ["O", 0.6072, 0.7085, 0.73], ["O", 0.973, 0.9777, 0.3324], ["Ta", 0.6186, 0.9121, 0.8445], ["O", 0.6789, 0.4387, 0.5113], ["O", 0.1765, 0.8626, 0.3102], ["Ta", 0.2664, 0.0378, 0.5895], ["Ta", 0.3096, 0.8201, 0.3444], ["O", 0.6991, 0.2272, 0.5031], ["Ta", 0.4846, 0.636, 0.2988], ["O", 0.7763, 0.0109, 0.6966], ["O", 0.6732, 0.1647, 0.2561], ["O", 0.5079, 0.3716, 0.7043], ["O", 0.5711, 0.9457, 0.4938], ["O", 0.8855, 0.7084, 0.2989], ["O", 0.6286, 0.2523, 0.7555], ["O", 0.185, 0.8286, 0.4014], ["O", 0.5994, 0.5516, 0.3212], ["O", 0.0978, 0.3545, 0.4269], ["O", 0.7749, 0.0965, 0.3445], ["O", 0.5047, 0.6306, 0.2338], ["Ta", 0.265, 0.4028, 0.3924], ["O", 0.2182, 0.2582, 0.6867], ["Ta", 0.6724, 0.2232, 0.8207], ["O", 0.1771, 0.2337, 0.4955], ["Y", 0.1683, 0.0532, 0.7178], ["O", 0.0704, 0.9675, 0.4238], ["Y", 0.7216, 0.3792, 0.6836], ["Ta", 0.5148, 0.6681, 0.6001], ["O", 0.663, 0.472, 0.4135], ["O", 0.2916, 0.2237, 0.5845], ["O", 0.455, 0.7435, 0.8286], ["O", 0.2158, 0.8451, 0.6998], ["O", 0.0911, 0.923, 0.6282], ["H", 0.8471, 0.7499, 0.2765], ["H", 0.4528, 0.8604, 0.2448], ["H", 0.5459, 0.8338, 0.2097], ["H", 0.6306, 0.0781, 0.2354], ["H", 0.6516, 0.7836, 0.9115], ["H", 0.9363, 0.3353, 0.8344], ["H", 0.551, 0.5742, 0.8622], ["H", 0.6238, 0.5459, 0.907]]}, "structure_after_r2scan": {"lattice_angstrom": [[10.97, 0.0, 0.0], [-5.485, 9.5, 0.0], [0.0, 0.0, 26.412]], "sites_fractional": [["W", 0.1932, 0.7119, 0.0621], ["S", 0.8599, 0.3791, 0.0027], ["S", 0.8599, 0.3787, 0.1217], ["W", 0.3596, 0.0452, 0.0621], ["S", 0.0265, 0.7118, 0.0028], ["S", 0.0267, 0.7122, 0.1217], ["W", 0.1931, 0.2119, 0.0621], ["S", 0.8599, 0.8782, 0.0025], ["S", 0.8594, 0.8789, 0.1213], ["W", 0.359, 0.5445, 0.0625], ["S", 0.0268, 0.2124, 0.0025], ["S", 0.026, 0.2115, 0.1213], ["W", 0.5266, 0.8794, 0.062], ["S", 0.1933, 0.5452, 0.0028], ["S", 0.1927, 0.5451, 0.1218], ["W", 0.526, 0.3784, 0.0622], ["S", 0.193, 0.0451, 0.0027], ["S", 0.193, 0.0452, 0.1215], ["W", 0.693, 0.7119, 0.0619], ["S", 0.3597, 0.3788, 0.0027], ["S", 0.3593, 0.378, 0.1218], ["W", 0.8598, 0.0455, 0.0615], ["S", 0.5247, 0.7111, 0.0035], ["S", 0.5266, 0.7124, 0.1211], ["W", 0.6933, 0.2128, 0.0621], ["S", 0.3596, 0.8786, 0.0026], ["S", 0.3599, 0.8786, 0.1214], ["W", 0.86, 0.5453, 0.0624], ["S", 0.5262, 0.2122, 0.0027], ["S", 0.5262, 0.2117, 0.1217], ["W", 0.0264, 0.8785, 0.0621], ["S", 0.6934, 0.5448, 0.003], ["S", 0.6928, 0.5454, 0.1216], ["W", 0.0263, 0.3787, 0.0621], ["S", 0.6928, 0.0467, 0.0026], ["S", 0.6946, 0.0466, 0.121], ["O", 0.4415, 0.4834, 0.7923], ["O", 0.6596, 0.6547, 0.6373], ["O", 0.6935, 0.675, 0.4743], ["Ta", 0.682, 0.1911, 0.3248], ["O", 0.3295, 0.1777, 0.7733], ["O", 0.6341, 0.7828, 0.5533], ["O", 0.4278, 0.8176, 0.7359], ["Ta", 0.5388, 0.4929, 0.4853], ["O", 0.1899, 0.9961, 0.5188], ["O", 0.0199, 0.1039, 0.7657], ["O", 0.4808, 0.7873, 0.6423], ["Ta", 0.0681, 0.6137, 0.4355], ["O", 0.5751, 0.3201, 0.8395], ["O", 0.7412, 0.3887, 0.324], ["O", 0.8863, 0.919, 0.5202], ["O", 0.5689, 0.0714, 0.6693], ["Ta", 0.1652, 0.6066, 0.5596], ["Ta", 0.7024, 0.3304, 0.447], ["O", 0.7602, 0.2859, 0.6055], ["Ta", 0.4136, 0.6395, 0.7605], ["O", 0.2424, 0.2367, 0.4016], ["O", 0.6276, 0.194, 0.3968], ["O", 0.2907, 0.8651, 0.6102], ["O", 0.1392, 0.5938, 0.6368], ["Ta", 0.7962, 0.1379, 0.6454], ["O", 0.7276, 0.8469, 0.8099], ["O", 0.4528, 0.0996, 0.563], ["O", 0.5554, 0.9146, 0.2228], ["O", 0.9687, 0.1762, 0.6266], ["O", 0.7065, 0.5262, 0.7465], ["O", 0.2306, 0.7406, 0.4882], ["O", 0.5654, 0.3575, 0.6124], ["Ta", 0.0714, 0.7325, 0.6438], ["Ta", 0.8003, 0.945, 0.3641], ["O", 0.3174, 0.4739, 0.3317], ["Ta", 0.2481, 0.1312, 0.4606], ["O", 0.3564, 0.7375, 0.3008], ["O", 0.1875, 0.5657, 0.3996], ["O", 0.4868, 0.0456, 0.3176], ["O", 0.4315, 0.2862, 0.4738], ["Ta", 0.6193, 0.2688, 0.5615], ["O", 0.882, 0.1577, 0.5115], ["O", 0.888, 0.4284, 0.4294], ["Ta", 0.0387, 0.8431, 0.3589], ["O", 0.7929, 0.9442, 0.4348], ["O", 0.825, 0.7579, 0.3878], ["O", 0.8471, 0.3414, 0.8437], ["Ta", 0.0564, 0.3047, 0.506], ["O", 0.5456, 0.0398, 0.8545], ["Ta", 0.3889, 0.8928, 0.4569], ["O", 0.9636, 0.6382, 0.373], ["O", 0.8826, 0.6188, 0.6694], ["Ta", 0.8345, 0.9871, 0.7588], ["O", 0.8778, 0.3028, 0.689], ["O", 0.9655, 0.7013, 0.4707], ["O", 0.7391, 0.0759, 0.7973], ["Ta", 0.7524, 0.5574, 0.3511], ["O", 0.3539, 0.665, 0.5597], ["O", 0.7039, 0.0301, 0.5834], ["O", 0.1147, 0.4083, 0.5714], ["O", 0.637, 0.8165, 0.3305], ["Ta", 0.3706, 0.3047, 0.6452], ["O", 0.3329, 0.1042, 0.6592], ["O", 0.6482, 0.8722, 0.907], ["Y", 0.1179, 0.386, 0.6642], ["O", 0.8896, 0.8496, 0.7262], ["O", 0.3696, 0.0467, 0.4445], ["Ta", 0.7257, 0.96, 0.5229], ["O", 0.4772, 0.5106, 0.5461], ["O", 0.572, 0.599, 0.8963], ["O", 0.0626, 0.4969, 0.4971], ["Ta", 0.4102, 0.8969, 0.6731], ["Ta", 0.4918, 0.3464, 0.7766], ["O", 0.0464, 0.6879, 0.5718], ["Ta", 0.7413, 0.6735, 0.7029], ["O", 0.4463, 0.8577, 0.3944], ["O", 0.2463, 0.5199, 0.7321], ["Ta", 0.8848, 0.8159, 0.4644], ["O", 0.3636, 0.4795, 0.6364], ["O", 0.3995, 0.5085, 0.4414], ["O", 0.5834, 0.6873, 0.7258], ["O", 0.9674, 0.9707, 0.3342], ["Ta", 0.6028, 0.8997, 0.8422], ["O", 0.672, 0.4287, 0.5115], ["O", 0.188, 0.897, 0.3115], ["Ta", 0.2527, 0.0223, 0.587], ["Ta", 0.3392, 0.869, 0.3377], ["O", 0.6827, 0.211, 0.5005], ["Ta", 0.4777, 0.6396, 0.3028], ["O", 0.7629, 0.9969, 0.6956], ["O", 0.706, 0.1784, 0.2553], ["O", 0.4982, 0.3576, 0.7025], ["O", 0.5524, 0.9281, 0.4902], ["O", 0.8948, 0.7115, 0.3001], ["O", 0.6249, 0.2447, 0.7552], ["O", 0.1974, 0.8121, 0.3974], ["O", 0.6045, 0.5632, 0.3213], ["O", 0.0699, 0.3178, 0.4337], ["O", 0.7946, 0.1127, 0.3462], ["O", 0.4886, 0.6264, 0.2381], ["Ta", 0.2464, 0.4156, 0.3983], ["O", 0.2046, 0.2432, 0.6843], ["Ta", 0.6634, 0.2151, 0.821], ["O", 0.1671, 0.2197, 0.5011], ["Y", 0.1604, 0.0408, 0.718], ["O", 0.0702, 0.9542, 0.4232], ["Y", 0.7105, 0.3656, 0.6822], ["Ta", 0.5032, 0.6566, 0.6015], ["O", 0.656, 0.4676, 0.413], ["O", 0.2817, 0.2091, 0.5837], ["O", 0.4398, 0.7293, 0.8272], ["O", 0.202, 0.8361, 0.6995], ["O", 0.0792, 0.911, 0.6276], ["H", 0.8628, 0.7564, 0.2764], ["H", 0.4583, 0.8655, 0.234], ["H", 0.5698, 0.8413, 0.2089], ["H", 0.6593, 0.0899, 0.2361], ["H", 0.6329, 0.7743, 0.9102], ["H", 0.9297, 0.3319, 0.8439], ["H", 0.5243, 0.5658, 0.8639], ["H", 0.6303, 0.5565, 0.8994]]}, "definitions": "The barrier for holes is the channel's valence edge less the insulator's, and that for electrons is the insulator's conduction edge less the channel's. By our own rule, the glass's valence edge passes over one filled level for every 20 anions, which in oxides usually puts it 0.2 to 0.7 eV under the highest, and with nitrogen can put it further. Its conduction edge passes over up to as many empty levels that are spread over fewer than ten atoms.", "run_times": ["r²SCAN and HSE06 on the channel in our DFT code, 2 runs (3 to 12 atoms): 22 to 28 s each on 16 vCPUs (AMD EPYC, Intel Xeon).", "melt, quench and vibrations of the glass with PET-MAD, 6 runs (102 atoms): 2,096 to 2,597 s each on 4 vCPUs (AMD EPYC).", "r²SCAN relaxation of the glass in our DFT code, 6 runs (102 atoms): 348 to 755 s each on 16 vCPUs (AMD EPYC).", "levels of the glass in our DFT code, once with HSE06 and twice with dielectric-dependent PBE0, 6 runs (102 atoms): 241 to 563 s each on 16 vCPUs (AMD EPYC).", "melt and quench of the film with PET-MAD, 16 runs (121 atoms): 1,140 to 2,093 s each on 4 vCPUs (AMD EPYC, Intel Xeon).", "relaxation of the sheet on the film with PET-MAD and D3, 16 runs (157 atoms): 261 to 845 s each on 4 vCPUs (AMD EPYC, Intel Xeon).", "r²SCAN+rVV10 relaxation of the stack in our DFT code, 16 runs (157 atoms): 61 to 223 s each on 16 vCPUs (AMD EPYC, Intel Xeon)."]}